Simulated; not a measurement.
{"stack_from_the_bottom_up": "RhAl(110) | 4 atomic planes of Ta(110) | RhAl(110)", "subject": "The electrical resistance and the adhesion of a thin crystalline layer between two conductors, as at the floor of a via in a chip's wiring.", "series": ["Conductors on both sides of 4 atomic planes of Ta(110) (what changes is the conductor, and with it the match of the lattices)", "Liners between two crystals of RhAl(110) (what changes is the liner, which is one sheet, a film of about 1 nm, or a few such films)"], "method": {"structure": "Plane-wave PAW r²SCAN in our DFT code, at 0 K, with a smooth cutoff centred on 450 eV and no spin–orbit coupling. The slab has 104 atoms and 49 Å², with vacuum beyond it and a dipole correction. Its crystals share one plane lattice, at which each bulk was relaxed along the normal. Each lead's outer planes keep that bulk's spacing, and the upper ones move as one block. The rest was relaxed with 16 k-points in the plane and 0.2 eV of Gaussian smearing, without spin.", "search": "The learned potentials PET-MAD-XS and PET-MAD proposed forms, in 585 relaxations and short anneals. Those varied each crystal's translation and twin, and the number of each lead's atoms at its face (by whole formula units), which come from or go to its bulk. 2 of 2 independent searches ended within 0.01 J/m² of PET-MAD's lowest. r²SCAN relaxed 4 forms, and the lowest that kept both leads' crystals whole is given. The faces, their terminations and orientation, and the repeat were chosen, and not searched. The interfaces were kept sharp, so mixing and reaction weren't tried.", "resistance": "Landauer transmission at zero bias between two semi-infinite perfect crystals, from plane-wave PAW DFT in our DFT code, in r²SCAN, PBEsol and LAK (the meta-GGA of Lebeda, Aschebrock and Kümmel), all on one structure. The junction's potential comes from a slab of 184 atoms, with about 15 Å or more of each crystal, k-points that span 38 Å or more, a Gaussian smearing of 0.1 eV and no search for lower electronic states. Each crystal's potential comes from a bulk run of its own. The plane waves fade out smoothly around 450 eV in r²SCAN, 360 eV in PBEsol and 570 eV in LAK. The conductance per area, G, is averaged over the electrons' energies at 300 K, with the atoms at rest, and is summed over 98 inequivalent k-points in r²SCAN, on a fixed mesh of 16×12. With G₁ and G₂ the perfect crystals' ballistic conductances, the specific resistance is 1/G − (1/G₁ + 1/G₂)/2, a formula that takes the arriving electrons' directions to be randomised. 1 fΩ m² is 10⁻¹⁵ Ω m².", "adhesion": "The work of adhesion parts two materials. A bare lead is left with a perfect, pure face, for which any atoms come from or go to its bulk, and a film stays on its other side. The stack has the same layers from both ends, so only its upper side was parted. Each half keeps the stack's plane lattice, and was shaken and relaxed by r²SCAN, with no search for reconstructions. The energies are single points with 36 k-points and 0.15 eV of smearing, extrapolated to none, each with a search for lower electronic states, which tries other magnetic orders in r²SCAN only. PBEsol and RPBE use r²SCAN's structures, scaled evenly to their own mean volume of the two leads."}, "checks_and_errors": {"resistance": "This method missed its lab check. On sharp joins of 27 pairs of elemental metals, the main method differed from the resistances measured in cold, mostly sputtered multilayers by a factor of 1.8 on average, with 16 too high, and several off by over threefold. A magnet counted by a quarter of the sum of its two spins' resistances. Without the 4 pairs that mix most in those samples the mean factor was 1.6. Where two pairs' measurements differ by over 75%, it ordered them rightly 83% of the time. Through a layer of h-BN it was many orders of magnitude under the one measurement, whose transferred sheet may not have been in clean contact. We found no usable measurement for a conducting liner, a residue or a compound's join. As a second code, SIESTA with TBtrans repeated 88 of our smaller junctions in PBEsol, on the same structures and by the same formula. Of those, 53 had a liner or residue, and 81 were drawn at random. It gave no result on 2 more. It hadn't finished 2 more. Our DFT code's whole resistance differed from SIESTA's by a median 1.9%, and by at most 17%.", "adhesion": "Works of adhesion missed our lab check, on 12 similar pairs, nearly all with Cu. Clean cells at 0 K differed from the measurements, most of which were made hot, by 99% of their size on average (10 too high).", "our_tests_of_these_stacks": "In 12 stacks, longer leads with refined k-points moved the resistance by under 4%, but by 9% through graphene. In eight, denser k-points moved the work by under 1%. Relaxing 4 Å more of each lead moved the work by up to 3%, and the resistance by up to 4% in six joins and by 5, 9 and 21% through three crystalline films. In 11 such stacks drawn at random, a search of twice the effort from another seed found a form over 0.01 J/m² lower once, by 0.08 J/m². The match matters more: Mo(001) | TiN(001) | Mo(001) had about three times the resistance and twice the adhesion with Mo[100] along TiN[110], atom for atom, as with their cube axes aligned, at 8:9 cells. ", "limits": "The film has no vacancies or grain boundaries, and its atoms are at rest, so it lacks a real film's own resistivity, and its resistance needn't rise with its thickness. A real liner is often amorphous, off its formula or oxidised. A small repeat has no widely spaced misfit dislocations, and fixes the crystals' orientation and strain."}, "layers_in_r²SCAN": {"lower RhAl": {"crystal": "CsCl type", "surface_cells": 4, "principal_strains_in_the_plane_percent": [-1.3, -1.3], "strain_along_the_normal_percent": 0.9}, "Ta": {"crystal": "bcc", "surface_cells": 6, "principal_strains_in_the_plane_percent": [2.7, 2.7], "height_from_its_lowest_atom_to_its_highest_A": 6.81, "mean_and_largest_distance_of_an_atom_from_its_crystal's_site_A": [0.17, 0.38], "least_angle_between_its_closest_rows_and_those_of_the_crystal_below_deg": 16}, "upper RhAl": {"crystal": "CsCl type", "surface_cells": 4, "principal_strains_in_the_plane_percent": [-1.3, -1.3], "strain_along_the_normal_percent": 0.9, "least_angle_between_its_closest_rows_and_those_of_the_crystal_below_deg": 16}, "atoms_added_to_the_lower_and_the_upper_lead's_perfect_face": [0, 0]}, "resistance": {"by_method": {"r²SCAN": {"specific_resistance_fOhm_m2": 7.94, "conductance_per_fOhm_m2": 0.09737, "perfect_crystal's_ballistic_conductance_per_fOhm_m2": 0.429, "percent_of_channels_reflected": 77.3, "change_in_the_resistance_on_every_other_k_point_percent": -3.4}, "PBEsol": {"specific_resistance_fOhm_m2": 6.58, "conductance_per_fOhm_m2": 0.1131, "perfect_crystal's_ballistic_conductance_per_fOhm_m2": 0.441, "percent_of_channels_reflected": 74.4, "change_in_the_resistance_on_every_other_k_point_percent": -0.2}, "LAK": {"specific_resistance_fOhm_m2": 10.4, "conductance_per_fOhm_m2": 0.0781, "perfect_crystal's_ballistic_conductance_per_fOhm_m2": 0.415, "percent_of_channels_reflected": 81.2, "program's_estimate_of_the_k_sum's_error_in_the_conductance_percent": 0.8}}, "range_across_methods_as_percent_of_their_mean": 45.9, "what_it_adds_to_a_via_of_10_by_10_nm_in_r²SCAN_ohm": 79.4}, "adhesion": {"Ta | upper RhAl": {"work_of_adhesion_J_m2": {"r²SCAN": 4.08, "PBEsol": 4.11, "RPBE": 3.42}, "work_functions_of_the_parted_faces_in_r²SCAN_eV": {"lower half": 4.75, "upper half": 4.95}}}, "the_last_work_in_two_codes_by_r²SCAN_on_the_relaxation's_k_points_J_m2": {"VASP": 4.08, "our DFT code": 4.06}, "with_copper_for_comparison": {"Cu(111) | 4 atomic planes of Ta(110) | Cu(111)": {"specific_resistance_fOhm_m2": {"r²SCAN": 1.41, "PBEsol": 1.27, "LAK": 1.63}, "work_of_adhesion_J_m2": {"r²SCAN": 3.49, "PBEsol": 3.61, "RPBE": 2.76}}}, "bonds_and_charges_in_r²SCAN": {"lower RhAl | Ta": {"spacing_of_the_two_first_layers_A": 2.35, "their_ranges_of_heights_A": [0.04, 0.02], "pairs_of_the_two_materials": {"Al-Ta": {"shortest_A": 2.81, "within_3.19_A": {"per_nm2": 24.5, "mean_A": 2.95}}, "Rh-Ta": {"shortest_A": 2.76, "within_3.44_A": {"per_nm2": 16.4, "mean_A": 2.77}}}, "atoms_at_the_interface": {"lower RhAl": {"Al": {"atoms": 4, "mean_bader_charge_e": 1.81}, "Rh": {"atoms": 4, "mean_bader_charge_e": -2.17}}, "Ta": {"Ta": {"atoms": 6, "mean_bader_charge_e": 0.19}}}}, "Ta | upper RhAl": {"spacing_of_the_two_first_layers_A": 2.35, "their_ranges_of_heights_A": [0.02, 0.04], "pairs_of_the_two_materials": {"Ta-Al": {"shortest_A": 2.81, "within_3.19_A": {"per_nm2": 24.5, "mean_A": 2.95}}, "Ta-Rh": {"shortest_A": 2.76, "within_3.44_A": {"per_nm2": 16.4, "mean_A": 2.77}}}, "atoms_at_the_interface": {"Ta": {"Ta": {"atoms": 6, "mean_bader_charge_e": 0.19}}, "upper RhAl": {"Rh": {"atoms": 4, "mean_bader_charge_e": -2.17}, "Al": {"atoms": 4, "mean_bader_charge_e": 1.81}}}}, "the leads' deeper relaxed planes": {"lower RhAl": {"Al": {"atoms": 8, "mean_bader_charge_e": 2.17}, "Rh": {"atoms": 8, "mean_bader_charge_e": -2.16}}, "upper RhAl": {"Rh": {"atoms": 8, "mean_bader_charge_e": -2.16}, "Al": {"atoms": 8, "mean_bader_charge_e": 2.17}}}, "net_bader_charge_e_per_nm2": {"lower RhAl": -3.1, "Ta": 6.1, "upper RhAl": -3.1}}, "structure": {"about": "The relaxed slab. Its first 16 atoms and its next 16 are perfect crystal, which the lower and the upper lead continue.", "cell_A": [[5.8794, 0.0, 0.0], [0.0, 8.3148, 0.0], [0.0, 0.0, 42.0]], "atoms_A": [["Al", 1.47, 2.079, 8.626], ["Al", 1.47, 6.236, 8.626], ["Al", 4.41, 2.079, 8.626], ["Al", 4.41, 6.236, 8.626], ["Rh", 0.0, 0.0, 8.626], ["Rh", 0.0, 4.157, 8.626], ["Rh", 2.94, 0.0, 8.626], ["Rh", 2.94, 4.157, 8.626], ["Al", 1.47, 0.0, 6.5], ["Al", 1.47, 4.157, 6.5], ["Al", 4.41, 0.0, 6.5], ["Al", 4.41, 4.157, 6.5], ["Rh", 0.0, 6.236, 6.5], ["Rh", 0.0, 2.079, 6.5], ["Rh", 2.94, 6.236, 6.5], ["Rh", 2.94, 2.079, 6.5], ["Rh", 2.94, 4.159, 32.873], ["Rh", 2.94, 0.002, 32.873], ["Rh", 0.0, 4.159, 32.873], ["Rh", 0.0, 0.002, 32.873], ["Al", 4.409, 6.238, 32.873], ["Al", 4.409, 2.08, 32.873], ["Al", 1.47, 6.238, 32.873], ["Al", 1.47, 2.08, 32.873], ["Rh", 2.94, 6.238, 34.999], ["Rh", 2.94, 2.08, 34.999], ["Rh", 0.0, 6.238, 34.999], ["Rh", 0.0, 2.08, 34.999], ["Al", 4.409, 0.002, 34.999], ["Al", 4.409, 4.159, 34.999], ["Al", 1.47, 0.002, 34.999], ["Al", 1.47, 4.159, 34.999], ["Al", 1.501, 0.018, 14.991], ["Al", 1.439, 4.14, 14.992], ["Al", 4.441, 0.018, 14.991], ["Al", 4.378, 4.14, 14.992], ["Rh", 0.0, 6.236, 15.029], ["Rh", 0.0, 2.079, 15.003], ["Rh", 2.94, 6.236, 15.029], ["Rh", 2.94, 2.079, 15.003], ["Al", 1.47, 6.236, 12.916], ["Al", 1.47, 2.079, 12.871], ["Al", 4.41, 6.236, 12.916], ["Al", 4.41, 2.079, 12.871], ["Rh", 5.872, 4.152, 12.85], ["Rh", 0.007, 0.006, 12.85], ["Rh", 2.933, 4.152, 12.85], ["Rh", 2.947, 0.006, 12.85], ["Al", 1.468, 4.161, 10.734], ["Al", 1.472, -0.003, 10.734], ["Al", 4.408, 4.161, 10.734], ["Al", 4.412, -0.003, 10.734], ["Rh", 0.0, 2.079, 10.741], ["Rh", 0.0, 6.236, 10.756], ["Rh", 2.94, 2.079, 10.741], ["Rh", 2.94, 6.236, 10.756], ["Ta", 0.124, 7.729, 17.361], ["Ta", 3.064, 7.729, 17.361], ["Ta", 5.755, 4.744, 17.361], ["Ta", 2.815, 4.744, 17.361], ["Ta", 4.41, 2.079, 17.343], ["Ta", 1.47, 2.079, 17.343], ["Ta", 5.367, 0.731, 19.668], ["Ta", 2.427, 0.731, 19.668], ["Ta", 4.409, 6.237, 19.528], ["Ta", 1.47, 6.237, 19.528], ["Ta", 3.452, 3.428, 19.668], ["Ta", 0.512, 3.428, 19.668], ["Ta", 4.41, 2.079, 21.971], ["Ta", 1.47, 2.079, 21.971], ["Ta", 3.452, 7.585, 21.831], ["Ta", 0.512, 7.585, 21.831], ["Ta", 2.427, 4.888, 21.831], ["Ta", 5.367, 4.888, 21.831], ["Ta", 3.064, 3.572, 24.138], ["Ta", 0.124, 3.572, 24.138], ["Ta", 2.815, 0.587, 24.138], ["Ta", 5.755, 0.587, 24.138], ["Ta", 1.47, 6.237, 24.156], ["Ta", 4.409, 6.237, 24.156], ["Rh", 2.939, 6.238, 26.496], ["Rh", 2.94, 2.08, 26.47], ["Rh", 0.0, 6.238, 26.496], ["Rh", 0.0, 2.08, 26.47], ["Al", 4.378, 8.299, 26.508], ["Al", 4.441, 4.177, 26.508], ["Al", 1.438, 8.299, 26.508], ["Al", 1.501, 4.177, 26.508], ["Rh", 2.932, -0.004, 28.649], ["Rh", 2.947, 4.165, 28.649], ["Rh", 5.872, -0.004, 28.649], ["Rh", 0.007, 4.165, 28.649], ["Al", 4.409, 2.08, 28.583], ["Al", 4.409, 6.238, 28.629], ["Al", 1.47, 2.08, 28.583], ["Al", 1.47, 6.238, 28.629], ["Rh", 2.94, 2.08, 30.743], ["Rh", 2.94, 6.238, 30.758], ["Rh", 0.0, 2.08, 30.743], ["Rh", 0.0, 6.238, 30.758], ["Al", 4.411, 4.156, 30.766], ["Al", 4.407, 0.005, 30.766], ["Al", 1.472, 4.156, 30.766], ["Al", 1.468, 0.005, 30.766]]}, "run_times": ["r²SCAN relaxation of a bulk crystal, in our DFT code (2 atoms): 11 s on 16 vCPUs (Intel Xeon).", "r²SCAN relaxation of a bulk crystal, in our DFT code (1 atoms): 5 s on 8 vCPUs (AMD EPYC).", "r²SCAN relaxation of the bulk crystals on their common plane lattice, in our DFT code (2 atoms): 50 s on 16 vCPUs (AMD EPYC 9755).", "search for the stack's forms with the learned potentials PET-MAD-XS and PET-MAD, 2 runs (104 atoms): 455 to 702 s each on 16 vCPUs (AMD EPYC).", "r²SCAN relaxation of the stack, in our DFT code, 4 runs (104 atoms): 346 to 737 s each on 16 vCPUs (AMD EPYC, Intel Xeon).", "r²SCAN single point, in our DFT code, 3 runs (40 to 104 atoms): 239 to 13,963 s each on 16 vCPUs (AMD EPYC, Intel Xeon).", "r²SCAN relaxation of one of the parted halves, in our DFT code, 2 runs (40 to 64 atoms): 74 to 114 s each on 16 vCPUs (AMD EPYC 9R45, Intel Xeon).", "PBEsol relaxation of a bulk crystal, in our DFT code (2 atoms): 8 s on 16 vCPUs (AMD EPYC).", "PBEsol single point, in our DFT code, 3 runs (40 to 104 atoms): 115 to 973 s each on 16 vCPUs (AMD EPYC, Intel Xeon).", "RPBE relaxation of a bulk crystal, in our DFT code (2 atoms): 9 s on 16 vCPUs (AMD EPYC).", "RPBE single point, in our DFT code, 3 runs (40 to 104 atoms): 426 to 2,488 s each on 16 vCPUs (Intel Xeon).", "r²SCAN transmission in our DFT code (184 atoms): 96 s on one H100.", "PBEsol transmission in our DFT code (184 atoms): 71 s on one H100.", "LAK transmission in our DFT code, 2 runs (184 atoms): 135 to 1,044 s each on one H100."]}